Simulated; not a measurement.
{"formula": "Ag3SnCl8", "space_group": "C222", "property": "relaxed structure and formation energy", "method": {"name": "r²SCAN+rVV10", "program": "dft"}, "notes": ["The values with spin–orbit coupling rest on a further run, with no atom moved and the spins started along c. All the others leave it out.", "The hull is built from a list of measured and predicted phases of these elements, in the same method. Most of those were relaxed by a learned potential and then loosely by DFT, which in a few left the potential's cell as it was.", "In our tests the cohesive energies of 22 transition metals missed by 0.4 eV per atom on average, and a compound carries its elements' errors in proportion.", "The states at the Fermi level are averaged over about 0.1 eV.", "A label such as Ag1 counts that element's sites, in the structure's order.", "The formation energy is relative to fcc Ag, grey Sn and Cl₂ molecules.", "Our list of phases has no other structure of this formula, so none was compared.", "Without a U, r²SCAN+rVV10 can turn an insulating oxide or halide with moments into a metal.", "r²SCAN+rVV10 can give a metal moments that are too large, or that the real one lacks, and can choose the wrong order."], "values": {"formation_energy_eV_per_atom": -0.871, "energy_above_hull_meV_per_atom": 13, "cohesive_energy_eV_per_atom": 2.83, "band_gap_eV": 0.0, "states_at_fermi_level_per_eV_per_atom": 0.43, "unenhanced_sommerfeld_coefficient_mJ_per_K2_per_mol_of_atoms": 1.01, "density_g_per_cm3": 4.08, "volume_Å3_per_atom": 24.65, "magnetic_order": "ferromagnetic", "kind_of_order_is_decided_in_this_method": true, "net_moment_μB_per_formula_unit": 0.23, "formation_energy_with_spin_orbit_eV_per_atom": -0.869, "band_gap_with_spin_orbit_eV": 0.0, "states_at_fermi_level_with_spin_orbit_per_eV_per_atom": 0.42, "dimensions_of_bonding": 3, "is_polar": false, "nearest_neighbours_Å": {"Sn–Cl": 2.44, "Ag–Cl": 2.53}, "neighbours": {"Ag1": "6 Cl (2 at 2.59 and 4 at 2.76 Å) [AgCl₆ octahedron, angles 80 to 100°]", "Ag2": "6 Cl (2 at 2.53, 2 at 2.68 and 2 at 2.80 Å) [AgCl₆ octahedron, uneven bonds, angles 80 to 98°]", "Sn": "6 Cl (4 at 2.44 and 2 at 2.49 Å) [SnCl₆ octahedron]", "Cl1": "3 Ag (2 at 2.53 and 1 at 2.59 Å)", "Cl2": "1 Sn at 2.49 Å and 2 Ag at 2.68 Å", "Cl3": "1 Sn at 2.44 Å and 2 Ag at 2.76 and 2.80 Å"}, "shortest_distances_of_other_pairs_Å": {"Ag–Ag": 3.73, "Ag–Sn": 3.81}, "lowest_mixture_of_other_formulas": [{"formula": "Ag2SnCl6", "space_group": "Pnnm", "share_of_atoms": 0.562, "formation_energy_eV_per_atom": -0.984, "structure_is_from": "OQMD"}, {"formula": "Ag3Cl5", "space_group": "C2/m", "share_of_atoms": 0.333, "formation_energy_eV_per_atom": -0.621, "structure_is_by_analogy": true}, {"formula": "SnCl4", "space_group": "P2_1/c", "share_of_atoms": 0.104, "formation_energy_eV_per_atom": -1.183, "structure_is_from": "the Materials Project"}], "energy_above_that_mixture_meV_per_atom": 13}, "structure": {"cell": {"a": 7.055, "b": 11.012, "c": 7.614}, "sites": [["Ag", "2a", 0, 0, 0], ["Ag", "4k", 0.25, 0.25, 0.7632], ["Sn", "2d", 0, 0, 0.5], ["Cl", "4g", 0, 0.2352, 0], ["Cl", "4h", 0, 0.2259, 0.5], ["Cl", "8l", 0.25, -0.0026, 0.7218]], "relaxed_in": "r²SCAN+rVV10", "before_relaxation": {"source": "a calculated one from the Alexandria database", "space_group": "C222", "cell": {"a": 7.181, "b": 11.736, "c": 7.766}, "sites": [["Ag", "2a", 0, 0, 0], ["Ag", "4k", 0.25, 0.25, 0.7633], ["Sn", "2d", 0, 0, 0.5], ["Cl", "4g", 0, 0.2181, 0], ["Cl", "4h", 0, 0.2144, 0.5], ["Cl", "8l", 0.2473, 0.0056, 0.7203]]}}, "notes_on_the_results": {"notes": ["DFT reaches this structure both by itself and after a learned potential has taken the relaxation's first steps. No distortion of lower symmetry was looked for, except any that an order of spins or orbitals brings, so the crystal may be unstable against one.", "Through its 6 Cl, Ag1 shares edges with 4 Ag and 2 Sn. Through its 6 Cl, Ag2 shares edges with 2 Ag and 2 Sn, and corners with 4 Ag (Ag–Cl–Ag 169 to 173°). Through its 6 Cl, Sn shares edges with 6 Ag.", "The relaxed crystal is itself among the listed phases, one from Alexandria.", "Its Fermi level lies about 0.6 eV below a gap of about 1.2 eV, with 1 hole between them for every 12 atoms."], "on_the_method": {"known_error": "On compounds with a large volume per atom in our tests, it missed measured formation enthalpies by 0.06 eV per atom and volumes by 1.7% on average. Its competing phases and elements may have used any of our builds. Put on one zero, their energies agreed within 0.13 meV per atom in nine of ten, but about one magnetic run in fifty ended in another state."}}, "run_times": {"relaxation_and_ground_state": ["The learned potential PET-MAD, first guess at the structure, which DFT may not use (12 atoms): 14 s on 4 vCPUs (Intel Xeon).", "r²SCAN+rVV10 single point, 6 runs (12 atoms): from 8 s (60 k-points, light settings) to 22 s (60 k-points, spin-polarised, light settings) on 4 vCPUs (AMD EPYC), summing to 1.8 min.", "r²SCAN+rVV10 single point, 6 runs: from 11 s (12 atoms, 60 k-points, spin-polarised, light settings) to 25 s (12 atoms, 300 k-points, spin-polarised) on 16 vCPUs (AMD EPYC), summing to 96 s.", "r²SCAN+rVV10 relaxation, 5 runs (12 atoms): from 11 s (48 k-points, spin-polarised, 2 steps) to 54 s (300 k-points, spin-polarised, 6 steps) on 16 vCPUs (AMD EPYC), summing to 2.2 min.", "r²SCAN+rVV10 single point with band energies (12 atoms, 300 k-points, bands at 154 k-points, spin-polarised): 54 s on 16 vCPUs (AMD EPYC).", "r²SCAN+rVV10 single point with density of states (12 atoms, 64 k-points, 512-point k-mesh for the density of states, spin-polarised): 25 s on 16 vCPUs (AMD EPYC).", "r²SCAN+rVV10+SOC single point with density of states (12 atoms, 64 k-points, 512-point k-mesh for the density of states): 66 s on 16 vCPUs (AMD EPYC).", "Together these used 1.8 vCPU-hours."]}}